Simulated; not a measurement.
{"formula": "Al2SbAs", "space_group": "P-4m2", "property": "infrared spectrum", "method": {"name": "r²SCAN+rVV10, from the harmonic vibrations at Γ and the Born charges, with the response to a field in r²SCAN", "program": "dft", "known_error": "In our tests of r²SCAN on 200 measured infrared and Raman lines of 41 crystals, half of the frequencies were within 1.6% and nine in ten within 7%, soft ones worst, but no intensity was compared with a measurement."}, "notes": ["By symmetry, the optical modes are A1, seen in Raman spectra alone; and 2B2 + 3E, seen in both Raman and infrared spectra.", "The lines are at their harmonic, transverse frequencies. Stability away from Γ wasn't calculated. Intensities are areas, averaged over directions and for a mole of the formula as it's written. A relative one has the largest as 100, and is null where symmetry forbids the line. Brackets give the direction of the field that is absorbed. Only the main shares of the kinetic energy are given. A line with no motion named may still stretch bonds.", "The values leave out spin–orbit coupling.", "The remaining notes are on the crystal's structure and ground state.", "Without spin–orbit coupling, a narrow gap in r²SCAN+rVV10 of a compound of Sb, Te, Hg or Tl can be too wide as well as too narrow.", "With spin–orbit coupling a gap in r²SCAN+rVV10 is usually too narrow, so it needn't be nearer the real one than the gap without."], "structure": {"cell": {"a": 4.177, "c": 5.92}, "sites": [["Al", "2g", 0, 0.5, 0.2692], ["Sb", "1a", 0, 0, 0], ["As", "1c", 0.5, 0.5, 0.5]], "relaxed_in": "r²SCAN+rVV10", "starting_structure": "an ordered model of a disordered alloy, made by putting other elements into a structure from the Materials Project or the Crystallography Open Database and relaxing it with the learned potential PET-OMat"}, "values": {"infrared_active_lines": 5, "strongest_line_cm-1": 335, "its_intensity_km_per_mol": 758, "total_intensity_km_per_mol": 1170, "highest_polar_longitudinal_frequency_cm-1": 365, "lines": [{"frequency_cm-1": 84, "symmetry": "E (⊥ c)", "relative_intensity": 0, "raman_active": true, "kinetic_energy": "As 42%, Sb 34%, Al 23%"}, {"frequency_cm-1": 185, "symmetry": "B2 (∥ c)", "relative_intensity": 0, "raman_active": true, "kinetic_energy": "As 57%, Sb 43%"}, {"frequency_cm-1": 308, "symmetry": "E (⊥ c)", "relative_intensity": 3, "raman_active": true, "kinetic_energy": "Al 77%", "motion": "stretches Al–As and Al–Sb"}, {"frequency_cm-1": 335, "symmetry": "E (⊥ c)", "relative_intensity": 100, "raman_active": true, "kinetic_energy": "Al 78%", "motion": "stretches Al–Sb and Al–As"}, {"frequency_cm-1": 337, "symmetry": "B2 (∥ c)", "relative_intensity": 51, "raman_active": true, "kinetic_energy": "Al 78%", "motion": "stretches Al–Sb and Al–As"}, {"frequency_cm-1": 367, "symmetry": "A1", "relative_intensity": null, "raman_active": true, "kinetic_energy": "Al 100%", "motion": "stretches Al–Sb and Al–As"}]}, "ground_state": {"method": "r²SCAN+rVV10", "program": "dft", "energy_above_hull_meV_per_atom": 37, "magnetic_order": "none"}, "notes_on_the_results": {"notes": ["The Born charges, as means over directions and each element's atoms, are 2.03 for Al, −1.81 for Sb and −2.24 for As."]}, "run_times": {"this_property": ["r²SCAN+rVV10 finite-difference Γ-point phonons with their ground state (4 atoms, 216 k-points): 14 s on 16 vCPUs (AMD EPYC).", "r²SCAN DFPT permittivity and Born charges with their ground state (4 atoms, 216 k-points, 1,000-point k-mesh for the density and further k-points of its own for the field's response): 42 s on 4 vCPUs (AMD EPYC).", "Together these used 6.5 vCPU-minutes."]}}